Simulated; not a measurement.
{"series": "added F (1/8 for each (1×1) cell), on bare fcc (110) faces of the class: metal", "what_changes": "the material, and with it the slab's cell and thickness", "about": "These values are gathered from the members' own records, and the series may have further members that aren't given here. A pair of members is compared in the methods that have both. The methods disagree on it if two put it in opposite orders, each by more than any stated margin, and it's otherwise too close to tell if one is within that margin. Signs are counted likewise. A percentage is null where the mean size is within the margin. Agreement between methods doesn't show that they're right.", "quantities": [{"quantity": "the mean energy of 1/2 F₂(g) → F(surface), in eV", "methods_and_checks": ["r²SCAN+rVV10, on the lowest structures that a search on learned potentials and DFT's relaxations found. A mean or a change counts from the starting surface. RPBE and rev-vdW-DF2 are single points on the r²SCAN+rVV10 structures and lattice, and of those only rev-vdW-DF2 has dispersion. The cell keeps the untreated lattice, so a modified layer can be strained. Energies have no zero-point, thermal or spin–orbit terms, and none is a barrier. Against measurements, r²SCAN+rVV10 overbound atoms on metals by a mean 12% of their bonds (28% for halogens), where RPBE erred by 5%, and its shifts of levels were off by 38%. Both missed our marks."], "members": [{"member": "bare Al(110), at 1.1 per nm²", "note": "The added atoms lie on the surface, and break none of its back bonds.", "r²SCAN+rVV10": -4.56, "RPBE": -4.16, "rev-vdW-DF2": -4.34}, {"member": "bare Cu(110), at 1.4 per nm²", "note": "The added atoms lie on the surface, and break none of its back bonds.", "r²SCAN+rVV10": -3.47, "RPBE": -2.88, "rev-vdW-DF2": -3.14}], "agreement": {"margin": 0.03, "all methods": {"on_each_member's_sign": {"agree": 2, "disagree": 0}, "on_each_pair's_order": {"agree": 1, "disagree": 0}}, "RPBE against r²SCAN+rVV10": {"on_each_member's_sign": {"agree": 2, "disagree": 0}, "on_each_pair's_order": {"agree": 1, "disagree": 0}, "mean_difference": 0.495, "mean_absolute_difference_as_percent_of_the_mean_size": 12.3, "mean_absolute_difference_in_changes_between_members_as_percent_of_their_mean_size": 17.4}, "rev-vdW-DF2 against r²SCAN+rVV10": {"on_each_member's_sign": {"agree": 2, "disagree": 0}, "on_each_pair's_order": {"agree": 1, "disagree": 0}, "mean_difference": 0.275, "mean_absolute_difference_as_percent_of_the_mean_size": 6.8, "mean_absolute_difference_in_changes_between_members_as_percent_of_their_mean_size": 10.1}}}, {"quantity": "the change of the work function, in eV", "methods_and_checks": ["r²SCAN+rVV10, on the lowest structures that a search on learned potentials and DFT's relaxations found. A mean or a change counts from the starting surface. RPBE and rev-vdW-DF2 are single points on the r²SCAN+rVV10 structures and lattice, and of those only rev-vdW-DF2 has dispersion. The cell keeps the untreated lattice, so a modified layer can be strained. Energies have no zero-point, thermal or spin–orbit terms, and none is a barrier. Against measurements, r²SCAN+rVV10 overbound atoms on metals by a mean 12% of their bonds (28% for halogens), where RPBE erred by 5%, and its shifts of levels were off by 38%. Both missed our marks."], "members": [{"member": "bare Al(110), at 1.1 per nm²", "r²SCAN+rVV10": 0.5, "RPBE": 0.49, "rev-vdW-DF2": 0.49}, {"member": "bare Cu(110), at 1.4 per nm²", "r²SCAN+rVV10": 0.5, "RPBE": 0.49, "rev-vdW-DF2": 0.49}], "agreement": {"margin": 0.03, "all methods": {"on_each_member's_sign": {"agree": 2, "disagree": 0}, "on_each_pair's_order": {"agree": 0, "disagree": 0, "too_close_to_tell": 1}}, "RPBE against r²SCAN+rVV10": {"on_each_member's_sign": {"agree": 2, "disagree": 0}, "on_each_pair's_order": {"agree": 0, "disagree": 0, "too_close_to_tell": 1}, "mean_difference": -0.01, "mean_absolute_difference_as_percent_of_the_mean_size": 2.0, "mean_absolute_difference_in_changes_between_members_as_percent_of_their_mean_size": null}, "rev-vdW-DF2 against r²SCAN+rVV10": {"on_each_member's_sign": {"agree": 2, "disagree": 0}, "on_each_pair's_order": {"agree": 0, "disagree": 0, "too_close_to_tell": 1}, "mean_difference": -0.01, "mean_absolute_difference_as_percent_of_the_mean_size": 2.0, "mean_absolute_difference_in_changes_between_members_as_percent_of_their_mean_size": null}}}]}